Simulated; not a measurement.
{"material": "amorphous P₁₁Se₈₉", "nominal_atomic_percent": {"P": 11.0, "Se": 89.0}, "how_its_cells_were_made": "A learned potential (a NEP) cooled 6 melts of about 100 atoms (starting temperature 1200 K) at 0.7 K/ps, under 0.3 GPa, and another, PET-MAD, annealed them. VASP, in r²SCAN+rVV10 without spin, then relaxed each glass's atoms and volume at 0 K. The melts were cooled under a load, which was chosen to bring six trial glasses near their measured densities. So fast a quench leaves more disorder than a real glass has, and the composition may really crystallise or unmix.", "cell": "Number 6 of 6. One cell's values scatter about the glass's.", "atoms_in_the_cell": {"P": 10, "Se": 87}, "structure": {"method": "A learned potential's quench, last relaxed in r²SCAN+rVV10 by our DFT code.", "cubic_cell_side_angstrom": 14.295, "positions_angstrom": {"P": [[6.78, 10.6, 2.1], [3.73, 4.35, 7.19], [13.98, 4.63, 9.94], [11.05, 4.39, 11.87], [12.83, 1.2, 9.74], [3.73, 1.41, 8.53], [10.06, 0.08, 5.31], [9.1, 11.05, 11.34], [10.85, 6.12, 2.28], [6.44, 6.29, 6.97]], "Se": [[10.37, 9.88, 2.91], [7.64, 12.31, 12.58], [2.19, 10.8, 12.21], [4.97, 8.81, 11.68], [3.45, 1.18, 11.74], [11.82, 4.7, 5.43], [11.95, 1.12, 13.47], [12.51, 8.52, 7.13], [13.5, 8.61, 12.27], [9.03, 11.49, 9.17], [6.01, 1.15, 8.67], [1.02, 0.14, 0.25], [6.03, 12.71, 1.64], [9.93, 5.41, 4.25], [6.52, 2.53, 2.86], [9.42, 0.19, 3.13], [12.47, 7.46, 2.45], [9.32, 7.75, 8.39], [5.99, 13.56, 3.84], [3.41, 11.62, 14.08], [5.84, 4.26, 6.2], [6.65, 11.57, 8.75], [0.18, 0.9, 8.16], [6.43, 13.47, 7.43], [8.7, 0.06, 12.18], [2.25, 2.9, 13.04], [6.36, 4.85, 2.69], [11.39, 4.23, 1.11], [8.87, 8.88, 11.87], [3.41, 1.79, 2.12], [12.46, 10.12, 8.88], [0.45, 9.22, 14.2], [0.94, 7.14, 5.44], [12.73, 12.21, 7.9], [12.12, 5.52, 13.55], [7.62, 5.36, 0.72], [3.28, 2.22, 6.41], [1.33, 5.6, 11.21], [1.4, 7.18, 0.59], [3.65, 3.44, 0.47], [0.06, 4.44, 7.87], [3.72, 13.68, 4.39], [3.74, 7.37, 0.48], [9.93, 12.41, 6.08], [13.13, 12.23, 3.75], [12.21, 0.75, 5.56], [3.28, 12.0, 10.42], [0.6, 12.97, 8.74], [3.76, 10.3, 8.86], [8.98, 7.14, 1.4], [7.47, 4.11, 10.75], [2.77, 6.1, 4.3], [5.53, 9.46, 5.4], [5.13, 9.35, 3.09], [10.01, 0.09, 14.18], [1.43, 2.54, 3.31], [8.42, 11.01, 3.68], [1.66, 12.39, 1.17], [4.48, 6.69, 12.67], [11.2, 11.55, 11.89], [11.87, 11.38, 1.89], [8.93, 2.48, 3.25], [8.5, 5.65, 7.77], [4.93, 7.06, 8.23], [1.34, 7.54, 7.71], [5.55, 1.18, 12.71], [1.77, 9.91, 7.6], [9.02, 5.51, 11.85], [7.02, 9.64, 0.24], [10.26, 8.68, 6.45], [11.26, 9.94, 13.57], [0.96, 7.86, 10.77], [11.26, 2.6, 8.85], [12.02, 5.76, 10.28], [7.19, 7.76, 5.41], [1.37, 4.81, 2.9], [6.91, 8.44, 10.46], [12.44, 2.71, 4.29], [6.13, 3.47, 12.62], [3.14, 11.64, 5.39], [3.97, 3.53, 9.35], [2.11, 10.3, 3.73], [13.72, 13.92, 12.88], [14.2, 10.32, 4.55], [8.89, 1.77, 6.33], [9.53, 1.03, 8.47], [13.85, 2.7, 11.16]]}}, "density": {"method": "The volume that VASP's r²SCAN+rVV10 gave after the learned potential's quench.", "known_error": "It was about 4% under the measured density in 32 chalcogenide glasses and films.", "g_per_cm3": 4.08}, "thermal_conductivity": {"method": "Calculated by the harmonic theory of Allen and Feldman, in r²SCAN+rVV10 without spin, by our plane-wave PAW DFT code. That relaxed the cell's atoms again at its volume, to 0.003 eV/Å, and found its force constants by perturbation theory, at 300 eV and Γ. They were interpolated to 4×4×4 wavevectors, with the long-ranged forces of the Born charges. A mode's diffusivity sums its couplings to the others by the heat flux, and we gave that sum's delta function a Gaussian's standard deviation of 0.37 meV, which is four spacings of the lower half of the modes. The modes have Bose–Einstein statistics, and the structure is frozen at every temperature. Anharmonicity, the long free paths of sound waves, any electrons' heat and a film's interfaces are left out.", "known_error": "It usually reads low, and it failed its check on changes. For about 35 chalcogenide glasses and films at room temperature, it gave a median of about 0.75 of the measured value, and 0.6 to 1.15 for eight in ten. Most bulk selenides read about 0.7, as did Ge₂Sb₂Te₅, the best-measured film, while one laboratory's films and two Te-rich glasses mostly read high. It followed the changes among bulk Ge–Ga–Se glasses, but among like tellurides it did worse than assuming none. Other temperatures are unchecked, and many such glasses soften or crystallise below 600 K.", "cautions": ["Some of these results are doubtful; see the notes after them."], "at_300_k_w_per_m_k": 0.141, "along_x_y_and_z_at_300_k_w_per_m_k": [0.16, 0.128, 0.135], "by_temperature_w_per_m_k": {"100 K": 0.131, "150 K": 0.137, "200 K": 0.139, "250 K": 0.14, "300 K": 0.141, "400 K": 0.142, "500 K": 0.142, "600 K": 0.142}, "notes_on_the_results": {"cautions": ["In this cell, some interpolated modes away from Γ are imaginary, and are left out."]}}, "dielectric_response": {"method": "Perturbation theory in r²SCAN+rVV10 by our DFT code, on one shifted k-point, with the ions' part from the harmonic modes at Γ. One soft mode can dominate that part in a cell.", "known_error": "These weren't checked against measurements, and defect levels in a quenched cell's gap can inflate them. In 99 chalcogenide cells the electronic constant was a median 6% above that of a method in VASP, and the static one 9%.", "electronic_dielectric_constant": 7.5, "static_dielectric_constant": 9.88, "mean_born_charges_e": {"P": 1.85, "Se": -0.21}}, "run_times": ["r²SCAN+rVV10 relaxation, perturbation theory with a field and Allen–Feldman sums in our DFT code (97 atoms): 959 s on 16 vCPUs (AMD EPYC)."]}